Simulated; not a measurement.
{"formula": "EuAg4In8", "space_group": "I4/mmm", "property": "altermagnetism and spin splitting", "method": {"name": "r²SCAN", "program": "dft", "known_error": "Its classing of a given order agreed with a second analysis for all 137 antiferromagnets in our tests, so it is as sure as the calculated order and structure."}, "notes": ["The remaining notes are on the crystal's structure and ground state.", "r²SCAN puts Eu's filled 4f levels too high, which narrows the gap of a compound of divalent Eu or closes it, and its volume can be 5% too small.", "r²SCAN can choose the wrong magnetic order in a metal."], "caution": "The crystal's structure or ground state is in some doubt; see the notes after the results.", "structure": {"cell": {"a": 10.027, "c": 5.876}, "sites": [["Eu", "2a", 0, 0, 0], ["Ag", "8f", 0.25, 0.25, 0.25], ["In", "8i", 0.3459, 0, 0], ["In", "8j", 0.2846, 0.5, 0]], "relaxed_in": "r²SCAN", "starting_structure": "a measured one from the Crystallography Open Database"}, "values": {"is_altermagnet": false, "largest_spin_moment_within_a_sphere_μB": 6.93}, "ground_state": {"method": "r²SCAN", "program": "dft", "energy_above_hull_meV_per_atom": 27, "magnetic_order": "antiferromagnetic"}, "notes_on_the_results": {"notes": ["In the calculated order, spins are parallel out to 5.88 Å, and opposed in all of the Eu–Eu pairs at 7.68 Å and in none at 10.03 Å. The real crystal's pattern can be another.", "It isn't an altermagnet, since a translation takes one spin's atoms to the other's, which makes the two spins' bands the same at every k-point. None of the orders that were searched is one.", "The remaining notes are on the crystal's structure and ground state.", "Its volume ends 7% larger than in the measured structure from which it began, which is beyond the usual error."]}}